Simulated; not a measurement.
{"formula": "C14H14ClN3O", "space_group": "P-1", "property": "orbital make-up of the electronic states", "method": {"name": "r²SCAN+rVV10, with Löwdin's projections of the states", "program": "our DFT code", "known_error": "In our tests on 61 crystals, our DFT code and VASP agreed within 0.05 eV on a centre and 1 point on a share nine times in ten, but another choice of orbitals often changes a share by 10 to 60% of itself, and typically moves a centre by 0.1 eV, or by 0.3 for an early metal's d and 0.7 for a metal's p."}, "notes": ["Our DFT code projects the states on free atoms' orbitals, made orthogonal by Löwdin's method, and our own script averages over energy, so counts and shares are approximate.", "A shell's centre is the mean energy of the middle 80% of its filled states, over all its element's atoms, and its marks are the means around their 10% and 90% points. Its count includes its share of the bonds, so a formally empty shell has one too.", "What a shell has below the lowest energy that is counted, as in the 2s bands of N, O and F, is left out, so its count can be short.", "Energies are from the valence-band top, and states are counted down to −12 eV. A shell may have gaps between its marks, so its centre is a mean and needn't be a level. Weight in a distant band can pull a mark far out, and the centre too.", "The shares of the highest filled and the lowest empty state are means over any states that are degenerate with them. Those within 0.3 eV can differ, since a flatter band nearby can outweigh that state.", "The rest of the states lies in shells that aren't named, such as most elements' outer s, or in no orbital, as between the atoms.", "The remaining notes are on the crystal's structure and ground state.", "In a crystal of molecules, the gap in r²SCAN+rVV10 was typically 35 to 45% narrower than by G₀W₀ in our tests."], "structure": {"cell": {"a": 8.147, "b": 9.164, "c": 9.511, "alpha": 91.64, "beta": 104.86, "gamma": 105.33}, "sites": [["C", "2i", 0.0217, 0.2594, 0.2472], ["C", "2i", 0.0694, 0.0064, 0.7339], ["C", "2i", 0.0708, 0.6629, 0.8779], ["C", "2i", 0.1082, 0.8701, 0.7079], ["C", "2i", 0.1156, 0.29, 0.7411], ["C", "2i", 0.1342, 0.1732, 0.1931], ["C", "2i", 0.1347, 0.378, 0.3766], ["C", "2i", 0.1648, 0.1487, 0.7099], ["C", "2i", 0.2511, 0.8775, 0.6526], ["C", "2i", 0.273, 0.2311, 0.1329], ["C", "2i", 0.3115, 0.1501, 0.6591], ["C", "2i", 0.3345, 0.3878, 0.1246], ["C", "2i", 0.3546, 0.0178, 0.6303], ["C", "2i", 0.3628, 0.1304, 0.0787], ["H", "2i", -0.0042, 0.2962, 0.6595], ["H", "2i", 0.0273, 0.4282, 0.0927], ["H", "2i", 0.0491, 0.4316, 0.4174], ["H", "2i", 0.0894, 0.2945, 0.8481], ["H", "2i", 0.1445, 0.744, 0.9736], ["H", "2i", 0.1391, 0.9528, 0.1771], ["H", "2i", 0.1632, 0.6135, 0.8424], ["H", "2i", 0.2222, 0.391, 0.7408], ["H", "2i", 0.2042, 0.3252, 0.4651], ["H", "2i", 0.2309, 0.4662, 0.3421], ["H", "2i", 0.398, 0.2584, 0.6466], ["H", "2i", 0.4722, 0.0233, 0.5955], ["H", "2i", 0.4509, 0.8764, 0.0266], ["H", "2i", 0.4858, 0.6985, 0.0101], ["O", "2i", 0.321, 0.9908, 0.0931], ["N", "2i", 0.0761, 0.0253, 0.2091], ["N", "2i", 0.3924, 0.5162, 0.115], ["N", "2i", 0.4891, 0.1926, 0.0153], ["Cl", "2i", 0.3078, 0.7145, 0.6098]], "relaxed_in": "r²SCAN+rVV10", "starting_structure": "a measured one from the Crystallography Open Database"}, "values": {"filled_shells": {"C 2p": {"electrons_per_atom": 2.7, "centre_eV": -5.23, "lower_mark_eV": -9.3, "upper_mark_eV": -1.8}, "H 1s": {"electrons_per_atom": 0.6, "centre_eV": -5.6, "lower_mark_eV": -9.4, "upper_mark_eV": -3.5}, "O 2p": {"electrons_per_atom": 4.7, "centre_eV": -3.39, "lower_mark_eV": -7.2, "upper_mark_eV": -1.3}, "N 2p": {"electrons_per_atom": 3.7, "centre_eV": -5.03, "lower_mark_eV": -9.5, "upper_mark_eV": -1.1}, "Cl 3p": {"electrons_per_atom": 5.1, "centre_eV": -3.67, "lower_mark_eV": -6.8, "upper_mark_eV": -2.0}}, "shares_within_0.3_eV_of_the_valence_band_top_percent": {"C 2p": 61, "N 2p": 34, "O 2p": 1, "H 1s": 1, "Cl 3p": 1, "the rest": 1}, "shares_within_0.3_eV_of_the_conduction_band_bottom_percent": {"C 2p": 74, "N 2p": 15, "O 2p": 3, "H 1s": 2, "the rest": 6}, "shares_of_the_highest_filled_state_percent": {"C 2p": 60, "N 2p": 34, "O 2p": 2, "H 1s": 2, "Cl 3p": 1, "the rest": 1}, "shares_of_the_lowest_empty_state_percent": {"C 2p": 73, "N 2p": 13, "O 2p": 4, "H 1s": 2, "the rest": 8}}, "ground_state": {"method": "r²SCAN+rVV10", "program": "our DFT code", "energy_above_hull_meV_per_atom": 205, "magnetic_order": "none"}, "run_times": {"this_property": ["Our DFT code, r²SCAN+rVV10 single point with density of states (66 atoms, 36 k-points, 336-point k-mesh for the density of states): 6.7 min on 16 vCPUs (Intel Xeon)."]}}